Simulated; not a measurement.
{"property": "adsorption energy", "adsorbate": "PhSH", "adsorbate_name": "benzenethiol", "adsorbate_formula": "C6H6S", "surface": "bare TiN(100)", "series": ["Adsorption of H2S and the thiols, RSH, on bare TiN(100), changing the group R", "Adsorption of substituted benzenes on bare TiN(100), changing the substituent", "Adsorption of PhSH on the metals, nitrides and oxides that meet in selective deposition, changing the surface"], "definition": "The energy of the slab with one adsorbate, less those of the relaxed clean slab and the free adsorbate, so that a negative one means binding. It has no zero-point, thermal or spin–orbit term.", "method": "Plane-wave PAW DFT, with a dipole correction and Gaussian smearing of 0.2 eV, extrapolated to none. r²SCAN+rVV10 relaxed the slabs at a cutoff of 570 eV with a shifted 2×2 mesh, and their energies are single points with a Γ-centred 3×3 mesh. rev-vdW-DF2 and vdW-DF2 each relaxed the lowest structure and its references again, with no search of its own (so a looser form may be lower in it) and with the slab scaled to its own lattice, at 510 eV (570 for vdW-DF2). The free adsorbate is in a box, at Γ with 0.01 eV of smearing, relaxed from a conformer that the learned potential OrbMol chose. The DFT code's cutoffs are the middle of a smooth edge, and its single points have its search for lower electronic states. The slab's runs have no spin.", "slab": "The slab was cut from the bulk crystal, with 4 atomic layers. The lowest 2 are held at the bulk's places. Its cell has 52 Ti and 52 N, and one adsorbate on one side, which is 0.86 per nm².", "search": "The learned potential PET-MAD with D3 and another learned potential proposed poses from 240 starts and 64 further moves. DFT took a few steps in 10 trials, and went on to relax 4. The search was for the whole molecule, and didn't look for its reactions, whose products may lie much lower. Starts were put in contact, so a barrier may lie between the gas and a structure here.", "known_errors": "Against 5 measured energies of small molecules on RuO₂, IrO₂ and TiN, r²SCAN+rVV10 failed our check. It missed them by 0.47 eV on average (41% of their mean), mostly binding too strongly. The other methods' errors in the energies were 31% in rev-vdW-DF2, 17% in vdW-DF2 and 36% in RPBE. None of those adsorbates had S. Against the RPA on its own structures, on Cu, Ru, Mo and TiN, r²SCAN+rVV10 bound molecules more strongly by 0.42 eV on average (44%, in 38 cases), and atoms and radicals by 0.45 eV (12%, in 17). rev-vdW-DF2 did so by 21% and 13%. In 70 random cases, two searches that were at least as thorough as this one differed by over 0.05 eV in five (by up to 1.2 eV, or about 50%), and in a sixth only one of them found a minimum with the molecule whole. So a lower structure is missed in a few per cent or more. In 25 cases, 1.3 to 2 times the area moved the energy by 0.02 eV on average (1%), and 0.19 at most. On ten metallic faces two more held layers moved CO's and O's energies by 0.06 eV on average (2%), and by 0.13 at most. ", "adsorption_energy_eV": {"r²SCAN+rVV10": -1.2, "rev-vdW-DF2": -1.03, "vdW-DF2": -0.83}, "agreement": "The 3 functionals agree on the sign. They span 0.37 eV, or 31% of r²SCAN+rVV10's value.", "log10_of_the_desorption_rate_per_s": {"about": "Only an estimate, which takes the binding energy for the barrier. Its prefactor of 1e16 per second is assumed, and could be off by two or three powers of ten. Each 0.1 eV of error in the energy is about another, and r²SCAN+rVV10 mostly binds too strongly, so the true rate is probably higher, and may lie outside the range. A reaction may come first.", "150 °C": {"r²SCAN+rVV10": 2, "range_over_the_functionals": [2, 6]}, "300 °C": {"r²SCAN+rVV10": 5, "range_over_the_functionals": [5, 9]}}, "in_r²SCAN+rVV10": {"geometry": {"about": "A bond here is a distance within 0.4 Å of the sum of two covalent radii, or 0.3 Å with H.", "binding": "Its S is bonded to 1 Ti of the surface.", "bonds_to_the_surface": {"adsorbate S (which had bonds to 1 C and 1 H) to surface Ti (which had 5 N among its neighbours)": {"ang": [2.71], "bond_index_ICOBI": [0.27]}}, "height_of_its_lowest_S_over_the_outermost_N_and_Ti_ang": 2.69, "angles_free_and_adsorbed_deg": {"at its bonded S": [[96.8], [96.6]]}, "largest_move_in_the_slab_but_for_H_ang": {"Ti": 0.06}, "shortest_distance_to_its_periodic_images_ang": 5.7}, "parts_of_the_energy_eV": {"straining_the_slab": 0.07, "straining_the_adsorbate": 0.01, "between_its_periodic_images_without_the_slab": 0.0, "joining_the_two_in_those_shapes": -1.28}, "rVV10's_term_within_the_whole_eV": -0.58, "bader_charges_e": {"net_on_the_adsorbate's_atoms": -0.1, "at_its_closest_bonds_before_and_after": {"adsorbate S (which had bonds to 1 C and 1 H)": [0.1, 0.04], "surface Ti (which had 5 N among its neighbours)": [1.84, 1.84]}}, "dipole_of_the_free_adsorbate_debye": 1.03, "work_function_clean_and_covered_eV": [2.78, 2.52], "d_band_centre_of_the_clean_site_from_the_fermi_level_eV": {"Ti": 0.83}, "structure": {"about": "In Å, from the slab's nearest atom, with z along the outward normal.", "cell_ang": [[10.77, 0.0, 0.0], [0.0, 10.77, 0.0], [0.0, 0.0, 27.0]], "adsorbate": ["S -0.11 0.14 2.71", "C -1.04 1.62 2.95", "C -0.43 2.87 3.07", "C -1.22 4.01 3.21", "C -2.61 3.92 3.23", "C -3.21 2.67 3.10", "C -2.43 1.52 2.95", "H 1.10 0.68 2.95", "H 0.65 2.96 3.05", "H -0.74 4.98 3.30", "H -3.21 4.81 3.35", "H -4.29 2.58 3.11", "H -2.91 0.55 2.87"], "nearest_atoms_of_the_slab": ["Ti 0.00 0.00 0.00", "Ti -2.49 1.66 -0.04", "N -0.41 2.08 0.04", "N 2.08 0.42 0.10", "N -2.08 -0.42 0.10", "N -2.90 3.73 0.06", "Ti -0.82 4.14 -0.04", "N -4.56 1.24 0.09", "Ti 1.66 2.49 -0.07", "Ti -4.97 3.31 -0.06", "N 1.25 4.56 0.10", "Ti -4.14 -0.83 -0.06", "N -1.24 6.21 0.10", "N 0.42 -2.08 0.09", "Ti -3.31 5.79 -0.06"]}}, "as_the_other_functionals_relaxed_it": {"rev-vdW-DF2": {"lattice_longer_by_percent": 0.1, "bond_from_its_S_to_Ti_ang": 2.71}, "vdW-DF2": {"lattice_longer_by_percent": 2.5, "bond_from_its_S_to_Ti_ang": 2.85}}, "orbital_levels_from_the_vacuum_eV": {"about": "An empty level within 1.2 eV of the vacuum is left out.", "r²SCAN+rVV10": {"free_adsorbate": {"highest_filled": -5.56}}}, "runs_below": "They are those on the slab with its adsorbate, and any that ran out of memory. The references' had like inputs, and are left out with their warnings. The first steps were stopped after six on purpose, which the DFT code can call a failure.", "run_times": ["relaxations with a learned potential, and not DFT (117 atoms): 20 s on one shared H100.", "search for poses with the learned potential PET-MAD-S 1.6.0 and D3 (117 atoms): 1,564 s on 16 vCPUs (AMD EPYC).", "r²SCAN+rVV10 first steps from several poses in the DFT code, 3 runs (117 atoms): 593 to 1,258 s each on 8 vCPUs (AMD EPYC, Intel Xeon).", "r²SCAN+rVV10 relaxation, 4 runs (117 atoms): 731 to 1,295 s each on 8 vCPUs (AMD EPYC).", "r²SCAN+rVV10 single point (117 atoms): 494 s on 16 vCPUs (AMD EPYC).", "run in the DFT code that needed more memory: 362 s on 8 vCPUs (AMD EPYC).", "rev-vdW-DF2 relaxation (117 atoms): 245 s on 8 vCPUs (AMD EPYC).", "rev-vdW-DF2 single point (117 atoms): 102 s on 16 vCPUs (AMD EPYC).", "vdW-DF2 relaxation (117 atoms): 1,171 s on 8 vCPUs (AMD EPYC).", "vdW-DF2 single point (117 atoms): 103 s on 16 vCPUs (AMD EPYC)."]}